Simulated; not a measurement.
{"formula": "Ba3Sr4(BO3)3F5", "space_group": "P6_3mc", "property": "electronic permittivity and Born charges", "method": {"name": "HSE06 perturbation theory, with the ions held, on the structure from r²SCAN", "program": "dft", "known_error": "In our tests of HSE06 on 19 crystals without moments, the electronic permittivity was typically 2% from the measured one, and at worst 35% too low."}, "notes": ["The indices and the reflectance, at normal incidence, hold well below the gap and above the vibrations, and the polarisability is by Clausius and Mossotti's relation. A single permittivity is a mean over directions, and the single index and the reflectance follow from the mean electronic permittivity. The principal indices are listed lowest first, and the birefringence is their spread.", "Tensors have x along a and y in the plane of a and b, and a Born tensor is that of the atom at its site's listed position, with a row for each direction of the field. An element's sites are numbered in the structure's order.", "The remaining notes are on the crystal's structure and ground state.", "The gap in r²SCAN is typically 20 to 30% too narrow, by our tests."], "caution": "Some of these results are doubtful; see the notes after them.", "values": {"electronic_permittivity": 2.76, "refractive_index": 1.66, "principal_refractive_indices": [1.652, 1.652, 1.681], "birefringence": 0.029, "reflectance_below_the_gap": 0.062, "electronic_polarisability_Å3_per_formula_unit": 31.0, "electronic_permittivity_tensor": [[2.73, 0, 0], [0, 2.73, 0], [0, 0, 2.82]], "born_charges_e": [{"site": "Ba", "mean": 2.66, "tensor": [[2.42, 0.27, 0.1], [0.27, 2.73, -0.06], [0.11, -0.06, 2.82]]}, {"site": "Sr1", "mean": 2.51, "tensor": [[2.53, 0, 0], [0, 2.53, 0], [0, 0, 2.46]]}, {"site": "Sr2", "mean": 2.53, "tensor": [[2.46, 0.08, 0.22], [0.08, 2.55, -0.13], [0.23, -0.14, 2.58]]}, {"site": "B", "mean": 1.84, "tensor": [[1.11, 0.82, -0.57], [0.82, 2.06, 0.33], [-0.6, 0.34, 2.35]]}, {"site": "O1", "mean": -1.89, "tensor": [[-1.45, -0.13, 0.33], [-0.13, -1.6, -0.19], [0.32, -0.18, -2.61]]}, {"site": "O2", "mean": -1.89, "tensor": [[-2.28, 0.12, -0.35], [0.12, -1.48, 0.15], [-0.37, 0.12, -1.89]]}, {"site": "F1", "mean": -1.32, "tensor": [[-1.52, 0, 0], [0, -1.52, 0], [0, 0, -0.93]]}, {"site": "F2", "mean": -1.31, "tensor": [[-1.41, 0, 0], [0, -1.41, 0], [0, 0, -1.11]]}, {"site": "F3", "mean": -1.33, "tensor": [[-1.26, 0.03, 0.18], [0.03, -1.23, -0.11], [0.15, -0.09, -1.49]]}]}, "structure": {"cell": {"a": 10.732, "c": 7.048}, "sites": [["Ba", "6c", 0.1409, 0.8591, 0], ["Sr", "2b", "1/3", "2/3", 0.2306], ["Sr", "6c", 0.4642, 0.5358, 0.6581], ["B", "6c", 0.1889, 0.8111, 0.4383], ["O", "6c", 0.1657, 0.8343, 0.6241], ["O", "12d", 0.0906, 0.402, 0.3444], ["F", "2a", 0, 0, 0.3993], ["F", "2b", "1/3", "2/3", 0.579], ["F", "6c", 0.4223, 0.5777, -0.0169]], "relaxed_in": "r²SCAN", "starting_structure": "a measured one from the Crystallography Open Database"}, "ground_state": {"method": "r²SCAN", "program": "dft", "energy_above_hull_meV_per_atom": 0, "magnetic_order": "none"}, "notes_on_the_results": {"notes": ["The structure's stability wasn't tested in HSE06. In r²SCAN a vibration at Γ is imaginary, at 93i cm⁻¹.", "The remaining notes are on the crystal's structure and ground state.", "The crystal's relaxation moved far from the starting structure."]}, "run_times": {"this_property": ["HSE06 single point (48 atoms, 2×2×2 k-mesh): 36 s on 16 vCPUs (AMD EPYC).", "HSE06 DFPT permittivity and Born charges with their ground state (48 atoms, 2×2×2 k-mesh): 11 min on 32 vCPUs (AMD EPYC).", "Together these used 5.8 vCPU-hours."]}}